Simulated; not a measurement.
{"series": "Core levels after a step on hydroxylated monoclinic HfO₂(-111), with 2.3 terminal OH and 2.3 bridging OH per nm²: first a precursor of Hf binds at O–H and loses NMe₂ as HNMe₂; and in this step H₂O replaces the grafted group's NMe₂ with OH, releasing HNMe₂", "what_changes": "the rest of the precursor", "about": "These values are gathered from the members' own records, and the series may have further members that aren't given here. A pair of members is compared in the methods that have both. The methods disagree on it if two put it in opposite orders, each by more than any stated margin, and it's otherwise too close to tell if one is within that margin. Signs are counted likewise. A percentage is null where the mean size is within the margin. Agreement between methods doesn't show that they're right.", "quantities": [{"quantity": "Hf 4f7/2 binding energy from the clean face's vacuum level, in eV", "methods_and_checks": ["Plane-wave PAW DFT in VASP 6.6.1, as the difference of total energies with and without a core hole, corrected on a surface for the hole's periodic images. Each functional takes the same structure, which r²SCAN+rVV10 in our DFT code relaxed, mostly from a learned potential's proposal. Each element's binding energies are tied to one measured line, so the functionals' agreement on their size shows little, and it's their changes between members that test them. The runs have a frozen core, and on our test molecules r²SCAN's 2p shifts of Al, Si, P and S were on average 6 to 7% larger than all-electron PySCF's, by up to 0.6 eV, and some metals' were off by as large a share or more. A small shift whose initial- and final-state parts nearly cancel can be off by a larger one. A member with unlike atoms of an element gives the sort that its note names. Unless the quantity names an element, that atom can be of another element from one member to the next, as the one that binds comes first. Outside metals each face has its own zero, its vacuum level, so a change of binding energy between faces includes that of their potentials, and spectra wouldn't show it as it stands. Members can differ in their site and coverage, and their own records have the known errors."], "members": [{"member": "Hf(NMe₂)₄", "note": "4f7/2 of Hf in C4H13HfN2O, bonded to O and 2 N, and to 2 O of the surface; its sort is unchecked against measurements", "r²SCAN": 20.94, "HSE06": 20.92, "PBEsol": 20.62}, {"member": "HfCp(NMe₂)₃", "note": "4f7/2 of Hf in C7H12HfNO, bonded to O, N and 5 C, and to 2 O of the surface; its sort is unchecked against measurements", "r²SCAN": 21.22, "HSE06": 21.16, "PBEsol": 20.91}], "agreement": {"margin": 0.1, "all methods": {"on_each_member's_sign": {"agree": 2, "disagree": 0}, "on_each_pair's_order": {"agree": 1, "disagree": 0}}, "HSE06 against r²SCAN": {"on_each_member's_sign": {"agree": 2, "disagree": 0}, "on_each_pair's_order": {"agree": 1, "disagree": 0}, "mean_difference": -0.04, "mean_absolute_difference_as_percent_of_the_mean_size": 0.2, "mean_absolute_difference_in_changes_between_members_as_percent_of_their_mean_size": 14.3}, "PBEsol against r²SCAN": {"on_each_member's_sign": {"agree": 2, "disagree": 0}, "on_each_pair's_order": {"agree": 1, "disagree": 0}, "mean_difference": -0.315, "mean_absolute_difference_as_percent_of_the_mean_size": 1.5, "mean_absolute_difference_in_changes_between_members_as_percent_of_their_mean_size": 3.6}}}, {"quantity": "N 1s binding energy from the clean face's vacuum level, in eV", "methods_and_checks": ["Plane-wave PAW DFT in VASP 6.6.1, as the difference of total energies with and without a core hole, corrected on a surface for the hole's periodic images. Each functional takes the same structure, which r²SCAN+rVV10 in our DFT code relaxed, mostly from a learned potential's proposal. Each element's binding energies are tied to one measured line, so the functionals' agreement on their size shows little, and it's their changes between members that test them. The runs have a frozen core, and on our test molecules r²SCAN's 2p shifts of Al, Si, P and S were on average 6 to 7% larger than all-electron PySCF's, by up to 0.6 eV, and some metals' were off by as large a share or more. A small shift whose initial- and final-state parts nearly cancel can be off by a larger one. A member with unlike atoms of an element gives the sort that its note names. Unless the quantity names an element, that atom can be of another element from one member to the next, as the one that binds comes first. Outside metals each face has its own zero, its vacuum level, so a change of binding energy between faces includes that of their potentials, and spectra wouldn't show it as it stands. Members can differ in their site and coverage, and their own records have the known errors."], "members": [{"member": "Hf(NMe₂)₄", "note": "1s of N in C4H13HfN2O, bonded to 2 C and Hf, and to Hf of the surface; its sort is unchecked against measurements", "r²SCAN": 403.16, "HSE06": 403.25, "PBEsol": 403.31}, {"member": "HfCp(NMe₂)₃", "note": "1s of N in C7H12HfNO, bonded to 2 C and Hf, and to Hf of the surface; its sort is unchecked against measurements", "r²SCAN": 403.12, "HSE06": 403.2, "PBEsol": 403.27}], "agreement": {"margin": 0.1, "all methods": {"on_each_member's_sign": {"agree": 2, "disagree": 0}, "on_each_pair's_order": {"agree": 0, "disagree": 0, "too_close_to_tell": 1}}, "HSE06 against r²SCAN": {"on_each_member's_sign": {"agree": 2, "disagree": 0}, "on_each_pair's_order": {"agree": 0, "disagree": 0, "too_close_to_tell": 1}, "mean_difference": 0.085, "mean_absolute_difference_as_percent_of_the_mean_size": 0.0, "mean_absolute_difference_in_changes_between_members_as_percent_of_their_mean_size": null}, "PBEsol against r²SCAN": {"on_each_member's_sign": {"agree": 2, "disagree": 0}, "on_each_pair's_order": {"agree": 0, "disagree": 0, "too_close_to_tell": 1}, "mean_difference": 0.15, "mean_absolute_difference_as_percent_of_the_mean_size": 0.0, "mean_absolute_difference_in_changes_between_members_as_percent_of_their_mean_size": null}}}, {"quantity": "O 1s binding energy from the clean face's vacuum level, in eV", "methods_and_checks": ["Plane-wave PAW DFT in VASP 6.6.1, as the difference of total energies with and without a core hole, corrected on a surface for the hole's periodic images. Each functional takes the same structure, which r²SCAN+rVV10 in our DFT code relaxed, mostly from a learned potential's proposal. Each element's binding energies are tied to one measured line, so the functionals' agreement on their size shows little, and it's their changes between members that test them. The runs have a frozen core, and on our test molecules r²SCAN's 2p shifts of Al, Si, P and S were on average 6 to 7% larger than all-electron PySCF's, by up to 0.6 eV, and some metals' were off by as large a share or more. A small shift whose initial- and final-state parts nearly cancel can be off by a larger one. A member with unlike atoms of an element gives the sort that its note names. Unless the quantity names an element, that atom can be of another element from one member to the next, as the one that binds comes first. Outside metals each face has its own zero, its vacuum level, so a change of binding energy between faces includes that of their potentials, and spectra wouldn't show it as it stands. Members can differ in their site and coverage, and their own records have the known errors."], "members": [{"member": "Hf(NMe₂)₄", "note": "1s of O in C4H13HfN2O, bonded to H and Hf; its sort is unchecked against measurements", "r²SCAN": 536.71, "HSE06": 536.66, "PBEsol": 536.73}, {"member": "HfCp(NMe₂)₃", "note": "1s of O in C7H12HfNO, bonded to H and Hf, and to Hf of the surface; its sort is unchecked against measurements", "r²SCAN": 537.31, "HSE06": 537.31, "PBEsol": 537.3}], "agreement": {"margin": 0.1, "all methods": {"on_each_member's_sign": {"agree": 2, "disagree": 0}, "on_each_pair's_order": {"agree": 1, "disagree": 0}}, "HSE06 against r²SCAN": {"on_each_member's_sign": {"agree": 2, "disagree": 0}, "on_each_pair's_order": {"agree": 1, "disagree": 0}, "mean_difference": -0.025, "mean_absolute_difference_as_percent_of_the_mean_size": 0.0, "mean_absolute_difference_in_changes_between_members_as_percent_of_their_mean_size": 8.3}, "PBEsol against r²SCAN": {"on_each_member's_sign": {"agree": 2, "disagree": 0}, "on_each_pair's_order": {"agree": 1, "disagree": 0}, "mean_difference": 0.005, "mean_absolute_difference_as_percent_of_the_mean_size": 0.0, "mean_absolute_difference_in_changes_between_members_as_percent_of_their_mean_size": 5.0}}}, {"quantity": "C 1s binding energy from the clean face's vacuum level, in eV", "methods_and_checks": ["Plane-wave PAW DFT in VASP 6.6.1, as the difference of total energies with and without a core hole, corrected on a surface for the hole's periodic images. Each functional takes the same structure, which r²SCAN+rVV10 in our DFT code relaxed, mostly from a learned potential's proposal. Each element's binding energies are tied to one measured line, so the functionals' agreement on their size shows little, and it's their changes between members that test them. The runs have a frozen core, and on our test molecules r²SCAN's 2p shifts of Al, Si, P and S were on average 6 to 7% larger than all-electron PySCF's, by up to 0.6 eV, and some metals' were off by as large a share or more. A small shift whose initial- and final-state parts nearly cancel can be off by a larger one. A member with unlike atoms of an element gives the sort that its note names. Unless the quantity names an element, that atom can be of another element from one member to the next, as the one that binds comes first. Outside metals each face has its own zero, its vacuum level, so a change of binding energy between faces includes that of their potentials, and spectra wouldn't show it as it stands. Members can differ in their site and coverage, and their own records have the known errors."], "members": [{"member": "Hf(NMe₂)₄", "note": "1s of C in C4H13HfN2O, bonded to 3 H and N; its sort is unchecked against measurements", "r²SCAN": 290.28, "HSE06": 290.33, "PBEsol": 290.22}, {"member": "HfCp(NMe₂)₃", "note": "1s of C in C7H12HfNO, bonded to 3 H and N; its sort is unchecked against measurements", "r²SCAN": 290.16, "HSE06": 290.2, "PBEsol": 290.1}], "agreement": {"margin": 0.1, "all methods": {"on_each_member's_sign": {"agree": 2, "disagree": 0}, "on_each_pair's_order": {"agree": 1, "disagree": 0}}, "HSE06 against r²SCAN": {"on_each_member's_sign": {"agree": 2, "disagree": 0}, "on_each_pair's_order": {"agree": 1, "disagree": 0}, "mean_difference": 0.045, "mean_absolute_difference_as_percent_of_the_mean_size": 0.0, "mean_absolute_difference_in_changes_between_members_as_percent_of_their_mean_size": 8.3}, "PBEsol against r²SCAN": {"on_each_member's_sign": {"agree": 2, "disagree": 0}, "on_each_pair's_order": {"agree": 1, "disagree": 0}, "mean_difference": -0.06, "mean_absolute_difference_as_percent_of_the_mean_size": 0.0, "mean_absolute_difference_in_changes_between_members_as_percent_of_their_mean_size": 0.0}}}, {"quantity": "shift from the substrate's own line, of a surface atom that the species has changed, in eV", "methods_and_checks": ["Plane-wave PAW DFT in VASP 6.6.1, as the difference of total energies with and without a core hole, corrected on a surface for the hole's periodic images. Each functional takes the same structure, which r²SCAN+rVV10 in our DFT code relaxed, mostly from a learned potential's proposal. Each element's binding energies are tied to one measured line, so the functionals' agreement on their size shows little, and it's their changes between members that test them. The runs have a frozen core, and on our test molecules r²SCAN's 2p shifts of Al, Si, P and S were on average 6 to 7% larger than all-electron PySCF's, by up to 0.6 eV, and some metals' were off by as large a share or more. A small shift whose initial- and final-state parts nearly cancel can be off by a larger one. A member with unlike atoms of an element gives the sort that its note names. Unless the quantity names an element, that atom can be of another element from one member to the next, as the one that binds comes first. Outside metals each face has its own zero, its vacuum level, so a change of binding energy between faces includes that of their potentials, and spectra wouldn't show it as it stands. Members can differ in their site and coverage, and their own records have the known errors."], "members": [{"member": "Hf(NMe₂)₄", "note": "4f7/2 of surface Hf bonded to 6 O, and to N of the species; its sort is unchecked against measurements", "r²SCAN": 0.01, "HSE06": 0.03, "PBEsol": 0.0}, {"member": "HfCp(NMe₂)₃", "note": "4f7/2 of surface Hf bonded to 6 O, and to O of the species; its sort is unchecked against measurements", "r²SCAN": 0.17, "HSE06": 0.18, "PBEsol": 0.16}], "agreement": {"margin": 0.1, "all methods": {"on_each_member's_sign": {"agree": 1, "disagree": 0, "too_close_to_tell": 1}, "on_each_pair's_order": {"agree": 1, "disagree": 0}}, "HSE06 against r²SCAN": {"on_each_member's_sign": {"agree": 1, "disagree": 0, "too_close_to_tell": 1}, "on_each_pair's_order": {"agree": 1, "disagree": 0}, "mean_difference": 0.015, "mean_absolute_difference_as_percent_of_the_mean_size": null, "mean_absolute_difference_in_changes_between_members_as_percent_of_their_mean_size": 6.3}, "PBEsol against r²SCAN": {"on_each_member's_sign": {"agree": 1, "disagree": 0, "too_close_to_tell": 1}, "on_each_pair's_order": {"agree": 1, "disagree": 0}, "mean_difference": -0.01, "mean_absolute_difference_as_percent_of_the_mean_size": null, "mean_absolute_difference_in_changes_between_members_as_percent_of_their_mean_size": 0.0}}}]}